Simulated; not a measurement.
{"formula": "Zr5AuZn4", "space_group": "P4/mmm", "property": "relaxed structure and formation energy", "method": {"name": "r²SCAN", "program": "dft", "known_error": "On alloys and other crystals with few anions or none in our tests, it missed measured formation enthalpies by 0.05 eV per atom and volumes by 1.5% on average. Its competing phases and elements may have used any of our builds. Put on one zero, their energies agreed within 0.13 meV per atom in nine of ten, but about one magnetic run in fifty ended in another state."}, "notes": ["A learned potential took the relaxation's first steps, and DFT finished it. No distortion of lower symmetry was looked for, except any that an order of spins or orbitals brings, so the crystal may be unstable against one.", "The values with spin–orbit coupling rest on a further run, with no atom moved. All the others leave it out.", "The hull is built from a list of measured and predicted phases of these elements, in the same method. Most of those were relaxed by a learned potential and then loosely by DFT, which in a few left the potential's cell as it was.", "In our tests the cohesive energies of 22 transition metals missed by 0.4 eV per atom on average, and a compound carries its elements' errors in proportion.", "The states at the Fermi level are averaged over about 0.1 eV.", "A label such as Zr1 counts that element's sites, in the structure's order.", "The formation energy is relative to ω-Zr (lower in r²SCAN than its usual form), fcc Au and hcp Zn.", "Our list of phases has no other structure of this formula, so none was compared."], "structure": {"cell": {"a": 3.311, "c": 17.016}, "sites": [["Zr", "1a", 0, 0, 0], ["Zr", "2g", 0, 0, 0.196], ["Zr", "2g", 0, 0, 0.393], ["Au", "1d", 0.5, 0.5, 0.5], ["Zn", "2h", 0.5, 0.5, 0.0981], ["Zn", "2h", 0.5, 0.5, 0.2946]], "relaxed_in": "r²SCAN", "before_relaxation": {"source": "a calculated one from the Alexandria database", "space_group": "P4/mmm", "cell": {"a": 3.33, "c": 17.124}, "sites": [["Zr", "1a", 0, 0, 0], ["Zr", "2g", 0, 0, 0.196], ["Zr", "2g", 0, 0, 0.393], ["Au", "1d", 0.5, 0.5, 0.5], ["Zn", "2h", 0.5, 0.5, 0.098], ["Zn", "2h", 0.5, 0.5, 0.2945]]}}, "values": {"formation_energy_eV_per_atom": -0.349, "energy_above_hull_meV_per_atom": 28, "cohesive_energy_eV_per_atom": 4.13, "band_gap_eV": 0.0, "states_at_fermi_level_per_eV_per_atom": 0.4, "unenhanced_sommerfeld_coefficient_mJ_per_K2_per_mol_of_atoms": 0.94, "density_g_per_cm3": 8.14, "volume_Å3_per_atom": 18.65, "magnetic_order": "none", "formation_energy_with_spin_orbit_eV_per_atom": -0.356, "band_gap_with_spin_orbit_eV": 0.0, "states_at_fermi_level_with_spin_orbit_per_eV_per_atom": 0.42, "dimensions_of_bonding": 3, "is_polar": false, "nearest_neighbours_Å": {"Zr–Zn": 2.87, "Zr–Au": 2.97}, "neighbours": {"Zr1": "8 Zn at 2.87 Å and 6 Zr (4 at 3.31 and 2 at 3.34 Å)", "Zr2": "8 Zn (4 at 2.87 and 4 at 2.88 Å) and 6 Zr (4 at 3.31, 1 at 3.34 and 1 at 3.35 Å)", "Zr3": "4 Zn at 2.88 Å, 4 Au at 2.97 Å and 6 Zr (4 at 3.31, 1 at 3.35 and 1 at 3.64 Å)", "Au": "8 Zr at 2.97 Å and 4 Au at 3.31 Å", "Zn1": "8 Zr at 2.87 Å and 6 Zn (4 at 3.31 and 2 at 3.34 Å)", "Zn2": "8 Zr at 2.88 Å and 5 Zn (4 at 3.31 and 1 at 3.34 Å)"}, "shortest_distances_of_other_pairs_Å": {"Au–Zn": 3.49}, "lowest_mixture_of_other_formulas": [{"formula": "ZrZn", "space_group": "Pm-3m", "share_of_atoms": 0.8, "formation_energy_eV_per_atom": -0.322, "structure_is_from": "the Materials Project"}, {"formula": "ZrAu", "space_group": "P4/nmm", "share_of_atoms": 0.2, "formation_energy_eV_per_atom": -0.599, "structure_is_by_analogy": true}], "energy_above_that_mixture_meV_per_atom": 28}, "notes_on_the_results": {"notes": ["No lower state came from starting with parallel or opposed spins."]}, "run_times": {"relaxation_and_ground_state": ["The learned potential PET-MAD, first guess at the structure, which DFT may not use (10 atoms): 13 s on 4 vCPUs (Intel Xeon).", "r²SCAN single point, 11 runs: from 9 s (10 atoms, 162 k-points, light settings) to 32 s (20 atoms, 81 k-points, spin-polarised, light settings) on 4 vCPUs (AMD EPYC), summing to 3.0 min.", "r²SCAN single point, 2 runs (20 atoms, spin-polarised, light settings): 15 s (128 k-points) and 18 s (98 k-points) on 16 vCPUs (AMD EPYC).", "r²SCAN relaxation (10 atoms, 256 k-points, 4 steps): 10 s on 16 vCPUs (AMD EPYC).", "r²SCAN single point with band energies (10 atoms, 288 k-points, bands at 141 k-points): 12 s on 16 vCPUs (AMD EPYC).", "r²SCAN single point with density of states (10 atoms, 98 k-points, 784-point k-mesh for the density of states): 17 s on 4 vCPUs (AMD EPYC).", "r²SCAN+SOC single point with density of states (10 atoms, 98 k-points, 784-point k-mesh for the density of states): 22 s on 16 vCPUs (AMD EPYC).", "Together these used 34 vCPU-minutes."]}}